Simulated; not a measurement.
{"material": "amorphous La₀.₆Y₀.₄O₀.₉₁N₀.₃₉ on GaN", "family": "amorphous insulators on GaN and silicon carbide", "design": {"channel": "GaN", "host": "La", "guest": "Y", "share": 0.4, "nitrogen": 0.3}, "what": "one cell of amorphous La₀.₆Y₀.₄O₀.₉₁N₀.₃₉", "formula": "La24Y16N16O36", "method": "Quenched from the melt with the learned potential PET-MAD, which also gave the vibrations, and relaxed with its cell in r²SCAN (our DFT code). The gap with vibrations is from one snapshot, so its difference from the gap at rest is noisy. A gap is at Γ. It passes over one filled level for every 20 anions, and up to as many empty ones that are spread over fewer than ten atoms. The optical permittivity is from r²SCAN in VASP.", "check_against_measurements": {"summary": "Barriers for holes were compared with 18 photoemission values from three groups, mostly of simple oxides on GaN. A change of insulator within one group's values was 0.63 eV off, against 1.03 eV for predicting no change, but among the metal oxides alone it was hardly better than predicting no change. Barriers for electrons failed the same check (1.6 eV off, no better than no change), and oxynitrides, the interface's own dipole and the other properties are unchecked.", "properties": {"barrier for holes": {"bar": "missed, with an error in a change of 0.63 eV, where 0.5 was allowed and predicting no change gives 1.03", "least_change_taken_as_resolved": "0.65 eV"}}, "failed": {"barrier for electrons": "an error in a change of 1.63 eV, against a bar of 0.50 and 1.60 for predicting no change"}}, "known_limit": "Against 12 measured cases on GaN and SiC, ten of this method's conduction edges were within about 0.8 eV, as often high as low. MgO's was about 3 eV too low, and that of an oxide of Al and Ti 1.5 eV too high. So a change in the barrier for electrons between insulators was no better than predicting none.", "caveats": ["By our own rule, a cell is partly crystallised if its cations' strongest Bragg peak is over half a perfect crystal's. Glassy ones have 0.15 to 0.4 of it, and some lie between.", "The hybrid's gaps of these glasses can miss those of real films by about 2 eV either way. Silica's is 9.9 eV against a measured 8.9 (Afanas'ev and Stesmans, 2000), and MgO's barriers on GaN are 2.3 eV for holes and 0.1 for electrons, against a measured 1.2 and 2.8 (Supardan and colleagues, 2019)."], "quench_ps": 13.8, "partly_crystallised": false, "density_g_cm3": 5.336, "optical_permittivity_zz": 4.686, "gap_ev": {"r2scan": 2.141, "hse06": 2.85, "dielectric_dependent_pbe0": 3.309, "dielectric_dependent_pbe0_with_vibrations": 3.242}, "cations": {"La": {"anions_around": 5.333, "median_bond_angstrom": 2.442}, "Y": {"anions_around": 5.188, "median_bond_angstrom": 2.293}}, "largest_force_left_ev_angstrom": 0.056, "structure_from_learned_potential": {"lattice_angstrom": [[11.977, 0.0, 0.0], [0.0, 11.977, 0.0], [0.0, 0.0, 11.977]], "sites_fractional": [["O", 0.5724, 0.9278, 0.384], ["Y", 0.691, 0.5928, 0.4786], ["Y", 0.8483, 0.8531, 0.9762], ["La", 0.4238, 0.9538, 0.2558], ["O", 0.7038, 0.8624, 0.8555], ["La", 0.1161, 0.4306, 0.0517], ["La", 0.0871, 0.6891, 0.8732], ["La", 0.2185, 0.9852, 0.4489], ["N", 0.4958, 0.8003, 0.1627], ["Y", 0.6648, 0.3402, 0.9937], ["O", 0.5142, 0.6463, 0.5065], ["N", 0.2302, 0.3504, 0.1858], ["O", 0.3655, 0.7572, 0.6542], ["La", 0.8546, 0.3938, 0.2646], ["La", 0.3472, 0.7419, 0.0196], ["O", 0.7823, 0.9892, 0.3382], ["O", 0.7777, 0.974, 0.1057], ["O", 0.2291, 0.5864, 0.9769], ["N", 0.9598, 0.2709, 0.6366], ["La", 0.3711, 0.4625, 0.9049], ["La", 0.8831, 0.144, 0.0275], ["O", 0.93, 0.004, 0.8826], ["O", 0.8382, 0.3459, 0.9153], ["Y", 0.4748, 0.8458, 0.5228], ["O", 0.7415, 0.1037, 0.6591], ["N", 0.9953, 0.5112, 0.7665], ["O", 0.2186, 0.3475, 0.8621], ["Y", 0.7134, 0.9924, 0.5046], ["O", 0.4145, 0.516, 0.727], ["O", 0.6421, 0.5046, 0.9224], ["La", 0.6758, 0.1303, 0.2473], ["O", 0.6788, 0.4122, 0.16], ["O", 0.0538, 0.2456, 0.0177], ["N", 0.0047, 0.5064, 0.1957], ["O", 0.8933, 0.7247, 0.8405], ["La", 0.9663, 0.5043, 0.5613], ["Y", 0.4513, 0.6619, 0.3145], ["N", 0.2215, 0.8424, 0.8874], ["O", 0.0515, 0.0322, 0.1095], ["O", 0.875, 0.9109, 0.5661], ["Y", 0.4622, 0.1503, 0.9955], ["Y", 0.1866, 0.168, 0.1296], ["N", 0.3697, 0.9929, 0.5693], ["N", 0.0898, 0.6193, 0.4617], ["Y", 0.9906, 0.7837, 0.4699], ["La", 0.6946, 0.8377, 0.2356], ["Y", 0.112, 0.2507, 0.5268], ["O", 0.6538, 0.1526, 0.9701], ["O", 0.469, 0.6535, 0.9253], ["Y", 0.262, 0.9025, 0.7079], ["La", 0.9658, 0.0609, 0.6641], ["La", 0.1352, 0.8609, 0.1751], ["O", 0.3223, 0.5378, 0.3986], ["La", 0.016, 0.3267, 0.8159], ["La", 0.4029, 0.4371, 0.5589], ["La", 0.5208, 0.6671, 0.7394], ["O", 0.6239, 0.8826, 0.628], ["N", 0.0513, 0.0866, 0.4724], ["La", 0.6081, 0.6036, 0.0865], ["O", 0.7029, 0.6046, 0.6827], ["La", 0.4247, 0.3634, 0.1981], ["La", 0.9567, 0.0482, 0.3016], ["Y", 0.1477, 0.4896, 0.3279], ["Y", 0.2781, 0.1942, 0.784], ["La", 0.7482, 0.2821, 0.5641], ["La", 0.7906, 0.786, 0.6895], ["La", 0.6474, 0.0332, 0.8107], ["O", 0.2742, 0.112, 0.9807], ["N", 0.1505, 0.0649, 0.7515], ["O", 0.4824, 0.139, 0.1809], ["La", 0.4714, 0.155, 0.5885], ["O", 0.7916, 0.4393, 0.4515], ["N", 0.9915, 0.8312, 0.2905], ["Y", 0.2539, 0.691, 0.5074], ["N", 0.0216, 0.7681, 0.044], ["N", 0.8514, 0.2042, 0.217], ["O", 0.6543, 0.1603, 0.4435], ["O", 0.8482, 0.6773, 0.5173], ["La", 0.8137, 0.5404, 0.842], ["O", 0.4344, 0.5539, 0.1637], ["N", 0.3065, 0.2623, 0.5982], ["O", 0.6458, 0.6531, 0.308], ["O", 0.2346, 0.0285, 0.2523], ["Y", 0.9372, 0.6787, 0.1775], ["O", 0.0469, 0.3778, 0.4189], ["O", 0.4601, 0.1243, 0.7948], ["Y", 0.1205, 0.9982, 0.9229], ["O", 0.1459, 0.8393, 0.5721], ["O", 0.7758, 0.7148, 0.0953], ["N", 0.3344, 0.8063, 0.38], ["N", 0.4694, 0.3276, 0.0129], ["O", 0.5649, 0.3442, 0.5761]]}, "structure_after_r2scan": {"lattice_angstrom": [[11.933, 0.02, -0.48], [0.02, 12.297, 0.013], [-0.48, 0.013, 11.803]], "sites_fractional": [["O", 0.5695, 0.9304, 0.3914], ["Y", 0.6941, 0.5964, 0.4784], ["Y", 0.853, 0.8533, 0.9812], ["La", 0.4205, 0.9624, 0.2591], ["O", 0.7021, 0.8612, 0.8578], ["La", 0.1115, 0.4293, 0.0563], ["La", 0.0832, 0.6881, 0.8794], ["La", 0.2104, 0.9854, 0.455], ["N", 0.4883, 0.8111, 0.1648], ["Y", 0.6643, 0.3441, 0.9856], ["O", 0.5246, 0.6661, 0.506], ["N", 0.2357, 0.3496, 0.1917], ["O", 0.3783, 0.7604, 0.662], ["La", 0.8638, 0.3859, 0.2693], ["La", 0.3488, 0.7328, 0.0244], ["O", 0.7785, 0.9818, 0.3313], ["O", 0.7851, 0.9749, 0.099], ["O", 0.2247, 0.5747, 0.9779], ["N", 0.9607, 0.2668, 0.6322], ["La", 0.3562, 0.4598, 0.8966], ["La", 0.8868, 0.1471, 0.0164], ["O", 0.9262, 0.9996, 0.8763], ["O", 0.8317, 0.3417, 0.9086], ["Y", 0.4781, 0.8511, 0.5318], ["O", 0.7356, 0.1128, 0.6615], ["N", 0.9901, 0.5102, 0.7725], ["O", 0.2133, 0.3367, 0.8507], ["Y", 0.7145, 0.0039, 0.4974], ["O", 0.3998, 0.5111, 0.7147], ["O", 0.6407, 0.5063, 0.9114], ["La", 0.6829, 0.126, 0.2217], ["O", 0.6899, 0.4216, 0.1507], ["O", 0.0556, 0.2464, 0.0172], ["N", 0.0027, 0.5071, 0.1947], ["O", 0.8908, 0.7279, 0.8425], ["La", 0.9684, 0.5092, 0.5614], ["Y", 0.4521, 0.6712, 0.3167], ["N", 0.2197, 0.8387, 0.8936], ["O", 0.058, 0.0304, 0.1031], ["O", 0.8735, 0.9082, 0.5689], ["Y", 0.4621, 0.1564, 0.9955], ["Y", 0.192, 0.1687, 0.1309], ["N", 0.3676, 0.9884, 0.5787], ["N", 0.0915, 0.6196, 0.4646], ["Y", 0.9922, 0.7843, 0.4781], ["La", 0.686, 0.8378, 0.2285], ["Y", 0.1006, 0.2473, 0.52], ["O", 0.653, 0.1582, 0.9852], ["O", 0.4656, 0.6459, 0.9272], ["Y", 0.269, 0.8961, 0.7173], ["La", 0.9647, 0.0617, 0.66], ["La", 0.144, 0.8621, 0.1833], ["O", 0.3241, 0.5483, 0.4004], ["La", 0.0099, 0.3278, 0.8138], ["La", 0.3875, 0.4194, 0.5514], ["La", 0.5238, 0.6467, 0.7445], ["O", 0.6286, 0.9091, 0.6328], ["N", 0.0408, 0.0854, 0.4682], ["La", 0.6129, 0.5952, 0.0905], ["O", 0.7079, 0.6057, 0.6817], ["La", 0.4301, 0.3666, 0.1986], ["La", 0.9529, 0.0374, 0.2902], ["Y", 0.1464, 0.4933, 0.3341], ["Y", 0.2709, 0.1845, 0.782], ["La", 0.7438, 0.2844, 0.5622], ["La", 0.7838, 0.79, 0.687], ["La", 0.6549, 0.029, 0.8121], ["O", 0.2743, 0.11, 0.9822], ["N", 0.1504, 0.0522, 0.7499], ["O", 0.4782, 0.1426, 0.1822], ["La", 0.4645, 0.148, 0.5979], ["O", 0.7895, 0.4442, 0.4551], ["N", 0.0064, 0.8333, 0.2974], ["Y", 0.262, 0.6942, 0.5076], ["N", 0.0285, 0.7592, 0.0551], ["N", 0.8562, 0.2052, 0.204], ["O", 0.6811, 0.1688, 0.4223], ["O", 0.8515, 0.6783, 0.5189], ["La", 0.8166, 0.5443, 0.8485], ["O", 0.4417, 0.5569, 0.1693], ["N", 0.2961, 0.2516, 0.5939], ["O", 0.646, 0.6587, 0.3052], ["O", 0.2367, 0.0397, 0.2639], ["Y", 0.943, 0.6804, 0.1882], ["O", 0.0421, 0.3837, 0.4167], ["O", 0.4565, 0.1234, 0.8003], ["Y", 0.1222, 0.9927, 0.9222], ["O", 0.1527, 0.8338, 0.5764], ["O", 0.7781, 0.7184, 0.0993], ["N", 0.3292, 0.8101, 0.3764], ["N", 0.4673, 0.3324, 0.0121], ["O", 0.5495, 0.3288, 0.5642]]}, "run_times": ["r²SCAN and HSE06 on the channel's crystal in our DFT code (4 atoms): 11 s on 16 vCPUs (Intel Xeon).", "melt, quench and vibrations of the glass with PET-MAD, 6 runs (92 atoms): 1,525 to 1,939 s each on 4 vCPUs (AMD EPYC).", "r²SCAN relaxation of the glass in our DFT code, 6 runs (92 atoms): 209 to 1,640 s each on 16 vCPUs (AMD EPYC, Intel Xeon).", "levels of the glass in our DFT code, once with HSE06 and twice with dielectric-dependent PBE0, 6 runs (92 atoms): 271 to 1,135 s each on 16 vCPUs (AMD EPYC, Intel Xeon).", "melt and quench of the insulator on the channel with PET-MAD, 10 runs (275 atoms): 902 to 1,723 s each on 16 vCPUs (AMD EPYC).", "r²SCAN relaxation of the stack in our DFT code, 10 runs (365 atoms): 651 to 1,930 s each on 16 vCPUs (AMD EPYC, Intel Xeon)."]}